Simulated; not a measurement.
{"formula": "HfO2", "space_group": "Pca2_1", "property": "point defect", "of": {"defect": "Ba on Hf's site"}, "method": {"name": "DD-RSH-CAM supercell at one k-point, with the atoms relaxed from where r²SCAN left them after a search in PBEsol, and corrected for its size", "program": "VASP 6.6.1, with our DFT code for the band gap and the permittivities, and pydefect 0.10.1 for the correction", "known_error": "This sort of defect wasn't checked systematically, but donors' levels deeper than 0.1 eV were 0.4 eV from measured ones on average, and anion vacancies' 0.2 eV; those tests had no relaxation in the hybrid. This method failed a later check on impurities of many sorts, though it would have passed without the cases in Ge. It missed 6 of 24 measured levels, and we allowed at most a fifth. With each missed one put at a band edge, it was off by 19% of the gap on average, and a guess of mid-gap by 28%. That leaves out 82 more, which it hadn't settled or hadn't been run for. Of the 17 in hosts other than Ge it missed 3, and was off by 14%, against that guess's 25%."}, "notes": ["Charges from +4 to −2 were calculated, in a supercell of 96 atoms whose images lie 10.5 Å apart. There, at one mean-value k-point, away from Γ, VASP relaxed 82 defect structures with PBEsol, and then, with r²SCAN, the best at each charge that the defect held. A relaxation stops, often at its first step in the second functional, once it is predicted to gain under 4 meV more in the first or 8 meV in the second, and that gain is counted. One that runs out of steps may have up to 50 meV left. The size correction (after Kumagai and Oba) uses a static permittivity of 19 to 24 by axis.", "This Ba has no valence electron left to give once the defect's charge is −2, so at +4 the further holes are on the host's atoms. Only the nearest neighbours are listed, so longer bonds may be left out.", "The remaining notes are on the crystal's structure and ground state.", "The gap in r²SCAN is typically 20 to 30% too narrow, by our tests."], "caution": "Some of these results are doubtful; see the notes after them.", "structure": {"cell": {"a": 5.247, "b": 5.031, "c": 5.06}, "sites": [["Hf", "4a", 0.0325, 0.233, 0], ["O", "4a", 0.133, 0.43, 0.3602], ["O", "4a", 0.2321, 0.9611, 0.7499]], "relaxed_in": "r²SCAN", "starting_structure": "a calculated one from the Materials Project"}, "values": {"stable_charges": null, "transition_levels": null}, "ground_state": {"method": "r²SCAN", "program": "our DFT code", "energy_above_hull_meV_per_atom": 20, "magnetic_order": "none"}, "notes_on_the_results": {"notes": ["The defect's levels aren't settled, since at a charge of +1 a run didn't finish or didn't settle. The study goes on without counting those runs of the defect, so none of the numbers below is settled.", "VASP then relaxed the perfect cell and eight of the defect's structures in DD-RSH-CAM, on the same lattice. The perfect cell's atoms moved by up to 0.05 Å, which gained 0.15 eV, and the defect's structures were given the same moves beforehand. The valence-band top is the perfect cell's highest level, moved by r²SCAN's step from its k-point to the true top. The gap of 7.19 eV is DD-RSH-CAM's by our DFT code on r²SCAN's structure, plus the 0.07 eV by which relaxing widened it at the cell's k-point. These values leave out spin–orbit coupling, which narrows the ground state's gap by 0.05 eV. DD-RSH-CAM's share of exact exchange falls from 100% at short range to 21% at long range, which is the inverse of the crystal's electronic permittivity, and is half way between at 0.3 Å. Where a band edge is made of d levels whose shell isn't full, DD-RSH-CAM's gap can be far too wide: by 1 to 3 eV in the monoxides from MnO to NiO (Liu et al., 2020, J. Phys.: Condens. Matter 32, 015502). In our tests it is 0.7 eV too wide in TiO₂, whose shell is empty, and in LiCoO₂, whose cobalt has no moment, it is 6.5 eV where HSE06 gives 4.2.", "As the Fermi level rises through the gap, the defect's charge goes from +4 to +1, then −1, then −2. (+4/+1) lies 1.79 eV above the valence-band top and 5.40 eV below the conduction-band bottom. It takes more than one electron at once (negative U), and there the charge +3 lies 0.35 eV higher and +2 lies 0.17 eV higher. (+1/−1) lies 1.82 eV above the valence-band top and 5.37 eV below the conduction-band bottom. It takes more than one electron at once, but there the charge 0 lies 0.08 eV higher, so near that a negative U isn't shown. (−1/−2) lies 2.29 eV above the valence-band top and 4.90 eV below the conduction-band bottom.", "Counting from the valence-band top, the study from r²SCAN's energies, in HSE06's gap of 6.1 eV, has (+4/−1) unsettled at 0.88 eV; (−1/−2) at 1.73 eV. That puts (−1/−2) 4.36 eV below HSE06's conduction-band bottom. That study's energy at a charge of −1 isn't plain r²SCAN's, whose self-interaction tends to spread a carrier. The trapped hole's energy is taken from its orbital, as calculated in the same structure without that carrier.", "At a charge of −2, it has 7 O at 2.33 to 2.58 Å, where Hf had 7 O at 2.03 to 2.29 Å. At a charge of −1, with one unpaired electron and 83% of the atoms' spin on two O, it has 7 O at 2.37 to 2.58 Å, where Hf had 7 O at 2.03 to 2.29 Å. At a charge of +1, with one unpaired electron and 75% of the atoms' spin on one O, it has 8 O at 2.43 to 2.78 Å, where Hf had 7 O at 2.03 to 2.29 Å, and lies 0.5 Å off the site, and one O atom has moved 2.2 Å off its site, and two O have formed a bond of 1.45 Å. At a charge of +4, it has 8 O at 2.47 to 2.80 Å, where Hf had 7 O at 2.03 to 2.29 Å, and lies 0.4 Å off the site, and one O atom has moved 1.8 Å off its site, and two O have formed a bond of 1.44 Å.", "The defect's own relaxation in DD-RSH-CAM gained 0.22 eV at +4, 0.25 eV at +3, 0.18 eV at +2, 0.32 eV at +1, 0.11 eV at 0, 0.07 eV at −1 and 0.05 eV at −2. With self-interaction taken out, the study in r²SCAN traps a hole 1.73 eV from the valence-band top, at a charge of −1. Methods can differ by half an eV or more on such a carrier, even on one structure.", "At a charge of −1 the defect can capture an electron from the conduction-band bottom, which frees 4.90 eV. Its luminescence isn't settled, since its levels aren't, so these numbers are only for information. The atoms then move, by 3.4 amu^½ Å in mass-weighted distance, and give 1.57 eV to phonons, so the emission peaks at 3.33 eV. Of that relaxation, 0.27 eV is the correction for the cell's size, mostly for the ions' polarisation beyond it. The motion and its forces are only those within the cell. By the forces that set off that motion, the phonons' mean energy is 72 meV, and so the Huang–Rhys factor is 22. That makes the band 0.79 eV wide at half its height in the cold, and 0.84 eV at 300 K. The two states' parabolas cross 1.8 eV up, which is the classical barrier to capture without light. Any error in DD-RSH-CAM's gap passes into these energies.", "At a charge of +1 and 0 at least one starting structure didn't settle, or rearranged the whole cell, and is left out.", "No functional gave this defect settled charges or levels, so there are none to compare.", "Across a series of dopants on Hf's site in this crystal, r²SCAN, HSE06 and DD-RSH-CAM mostly agree on the trend of the levels that all three give as values. Among 10 dopants, 29 pairs of those levels have the same charges and lie at least 5% of the gap apart in some functional, and all three put 26 of these pairs in the same order. That leaves out any level that one of them doesn't settle, on which they may agree less. On whether a dopant can turn positive, negative, both or neither anywhere in the gap, they agree for 10 of the 10 whose stable charges all three give.", "The remaining notes are on the crystal's structure and ground state.", "The crystal lies 20 meV per atom above another structure of this formula, a measured one (COD 1528988) in space group P2_1/c."]}, "run_times": {"this_property": ["Our DFT code, r²SCAN DFPT permittivity and Born charges with their ground state (12 atoms, 96 k-points, further k-points of its own for the field's response): 10 s on 16 vCPUs (AMD EPYC).", "Our DFT code, RPA@r²SCAN dielectric matrix at one q-point with its ground state (12 atoms, 4 k-points, 1,199 empty bands, 150 eV screening cutoff): 20 s on 16 vCPUs (AMD EPYC).", "Our DFT code, DD-RSH-CAM single point (12 atoms, 36 k-points): 30 s on 16 vCPUs (AMD EPYC).", "Our DFT code, DD-RSH-CAM's screened stand-in single point with band energies (12 atoms, 36 k-points, bands at 10 k-points): 87 s on 16 vCPUs (AMD EPYC).", "Our DFT code, r²SCAN single point (12 atoms, 96 k-points): 13 s on 4 vCPUs (AMD EPYC).", "Our DFT code, HSE06 single point with band energies (12 atoms, 36 k-points, bands at 10 k-points): 60 s on 16 vCPUs (AMD EPYC).", "Our DFT code, r²SCAN single point with band energies (12 atoms, 128 k-points, bands at 4 k-points): 17 s on 4 vCPUs (AMD EPYC).", "Our DFT code, r²SCAN DFPT Γ-point phonons, permittivity and Born charges with their ground state (12 atoms, 96 k-points, further k-points of its own for the field's response): 32 s on 16 vCPUs (AMD EPYC).", "pydefect, finite-size charge corrections, 81 runs: 2 to 3 s each on 4 vCPUs, summing to 3.5 min.", "Its runs, timed or not, include those on the perfect crystal, and the semilocal search for the defect's structures."]}}